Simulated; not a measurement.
{"formula": "HgCdSnSe4", "space_group": "I-4", "property": "orbital make-up of the electronic states", "method": {"name": "r²SCAN+rVV10, with Löwdin's projections of the states", "program": "our DFT code", "known_error": "In our tests on 61 crystals, our DFT code and VASP agreed within 0.05 eV on a centre and 1 point on a share nine times in ten, but another choice of orbitals often changes a share by 10 to 60% of itself, and typically moves a centre by 0.1 eV, or by 0.3 for an early metal's d and 0.7 for a metal's p."}, "notes": ["Our DFT code projects the states on free atoms' orbitals, made orthogonal by Löwdin's method, and our own script averages over energy, so counts and shares are approximate.", "A shell's centre is the mean energy of the middle 80% of its filled states, over all its element's atoms, and its marks are the means around their 10% and 90% points. Its count includes its share of the bonds, so a formally empty shell has one too.", "In our tests against measurement (in arXiv:1505.05245 and arXiv:2007.11150), r²SCAN put the d states of Zn and Cd 1.6 to 3.2 eV too high.", "Energies are from the valence-band top, and states are counted down to −17 eV. A shell may have gaps between its marks, so its centre is a mean and needn't be a level. Weight in a distant band can pull a mark far out, and the centre too.", "The shares of the highest filled and the lowest empty state are means over any states that are degenerate with them. Those within 0.3 eV can differ, since a flatter band nearby can outweigh that state.", "These states are calculated without spin–orbit coupling, which would split Hg 5d, Se 4p and Sn 5p.", "The remaining notes are on the crystal's structure and ground state.", "Without spin–orbit coupling, a narrow gap in r²SCAN+rVV10 of a compound of Sb, Te, Hg or Tl can be too wide as well as too narrow.", "With spin–orbit coupling a gap in r²SCAN+rVV10 is usually too narrow, so it needn't be nearer the real one than the gap without."], "caution": "Some of these results are doubtful; see the notes after them.", "structure": {"cell": {"a": 5.83, "c": 11.61}, "sites": [["Hg", "2a", 0, 0, 0], ["Cd", "2c", 0, 0.5, 0.25], ["Sn", "2b", 0, 0, 0.5], ["Se", "8g", 0.2099, 0.2697, 0.637]], "relaxed_in": "r²SCAN+rVV10", "starting_structure": "a calculated one from the Open Quantum Materials Database"}, "values": {"filled_shells": {"Hg 5d": {"electrons_per_atom": 10.0, "centre_eV": -6.34, "lower_mark_eV": -6.7, "upper_mark_eV": -5.3}, "Cd 4d": {"electrons_per_atom": 10.0, "centre_eV": -8.0, "lower_mark_eV": -8.1, "upper_mark_eV": -7.8}, "Sn 5s": {"electrons_per_atom": 1.3, "centre_eV": -7.97, "lower_mark_eV": -13.4, "upper_mark_eV": -5.4}, "Sn 5p": {"electrons_per_atom": 2.1, "centre_eV": null, "lower_mark_eV": null, "upper_mark_eV": -1.9}, "Se 4p": {"electrons_per_atom": 4.7, "centre_eV": -2.16, "lower_mark_eV": -5.3, "upper_mark_eV": -0.6}}, "shares_within_0.3_eV_of_the_valence_band_top_percent": {"Se 4p": 91, "Hg 5d": 3, "Cd 4d": 1, "Sn 5p": 1, "the rest": 4}, "shares_within_0.3_eV_of_the_conduction_band_bottom_percent": {"Se 4p": 42, "Sn 5s": 15, "Sn 5p": 1, "the rest": 42}, "shares_of_the_highest_filled_state_percent": {"Se 4p": 92, "Hg 5d": 3, "Cd 4d": 1, "Sn 5p": 1, "the rest": 3}, "shares_of_the_lowest_empty_state_percent": {"Se 4p": 36, "Sn 5s": 16, "the rest": 47}}, "ground_state": {"method": "r²SCAN+rVV10", "program": "our DFT code", "energy_above_hull_meV_per_atom": 14, "magnetic_order": "none"}, "notes_on_the_results": {"notes": ["Part of Sn 5p lies far down, among the s bands, which pull its lower mark down to −12.7 eV, and can pull its centre too, which comes out at −5.06 eV, so neither is given as a value.", "At the conduction-band bottom the band is so light that few k-points lie near it, so the shares within 0.3 eV of it may be off by 10 points.", "The rest of the states lies in shells that aren't named, such as most elements' outer s, or in no orbital, as between the atoms. At the conduction-band bottom it is so large that the named shells are a poor description. Most metals' empty p shells aren't projected on, so their neighbours' counts and shares take in part of that weight."]}, "run_times": {"this_property": ["Our DFT code, r²SCAN+rVV10 single point with density of states (7 atoms, 6×6×6 k-mesh, 11×11×11 k-mesh for the density of states): 14 s on 16 vCPUs (AMD EPYC)."]}}